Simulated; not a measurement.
{"formula": "NiAgSb2", "space_group": "P-3m1", "property": "optical response and colour of a metal", "method": {"name": "r²SCAN", "program": "our DFT code", "known_error": "In our tests on 21 metals, its reflectance near 633 nm missed the measured one by 4 percentage points in the median, but by 19 to 28 in copper, TiN and AuAl₂, and in an earlier test by 38 in VN."}, "notes": ["The spectrum is that of independent particles, without local fields or spin–orbit coupling. The free electrons' damping isn't calculated, but taken as 0.1 eV. The transitions between bands are smeared by 0.1 eV, and their lifetimes, which would smooth peaks and dips, are left out.", "A reflectance is a flat surface's at normal incidence, and the colour is that of its mirror reflection in daylight. They and ε are means over polarisations. The film is free-standing and has that mean ε, and the sunlight is AM1.5G. The sphere is far smaller than the wavelength, and a value for a range is a mean over photon energy.", "r²SCAN puts the filled d bands of Ag too high, so any transitions from them begin too low, in a true metal by some tenths of an eV.", "The lowest plasmon is taken as the first energy at which ε₁ rises through zero with an ε₂ under 2, or under 5 if that zero is sharp. The strongest peak of energy loss can lie far higher. Over 8 eV ε₁ often grazes zero, so the plasmon can be many eV wide, and another zero could have counted. Its energy hasn't been tested against measurement."], "values": {"unscreened_plasma_energy_of_free_electrons_eV": 5.49, "least_unscreened_plasma_energy_over_polarisations_eV": 4.15, "polarisation_of_plasmon_and_onset": "across c", "lowest_plasmon_eV": 15.34, "interband_onset_eV": null, "reflectance_percent": {"450 nm": 53, "550 nm": 62, "633 nm": 65, "650 nm": 66}, "permittivity_at_633_nm": {"ε1": -8.9, "ε2": 24}, "interband_ε2": {"0.5 eV": 20, "0.75 eV": 27, "1 eV": 31, "1.25 eV": 31, "1.5 eV": 36, "2 eV": 22, "3 eV": 14, "5 eV": 6.6}, "plasmonic_quality_−ε1/ε2_at_633_nm": 0.38, "colour_CIELAB": {"L*": 83, "a*": 0, "b*": 7, "C*": 7}, "sunlight_absorbed_by_an_opaque_piece_percent": 37, "daylight_through_a_10_nm_film_percent": 22, "width_of_hyperbolic_range_eV": 0.0, "absorption_of_a_small_sphere_in_water_um2_per_um3": {"400 to 700 nm": 15, "700 to 1350 nm": 3.8}, "mean_interband_ε2_from_800_to_2500_nm": 30}, "structure": {"cell": {"a": 4.131, "c": 5.569}, "sites": [["Ni", "1a", 0, 0, 0], ["Ag", "1b", 0, 0, 0.5], ["Sb", "2d", "1/3", "2/3", 0.195]], "relaxed_in": "r²SCAN", "starting_structure": "a calculated one, made by putting other elements into a structure from the Materials Project or the Crystallography Open Database and relaxing it with the learned potential PET-OMat"}, "ground_state": {"method": "r²SCAN", "program": "our DFT code", "energy_above_hull_meV_per_atom": 42, "magnetic_order": "none"}, "repeats": [{"of": "a metal's optical spectrum", "report": ["Where the record gives no value, any figure that this repeat has for it isn't a value either.", "Optical spectrum by independent particles, in VASP with r²SCAN, on the structure that r²SCAN relaxed in our DFT code, without local fields or spin–orbit coupling. It takes from our DFT code what the highest bands add to ε₁. The free electrons' damping isn't calculated, but taken as 0.1 eV. VASP smears the transitions by 0.21 eV, against 0.1 in our DFT code, so more of the lowest ones' absorption can show at 0.5 eV.", "The free electrons' plasma energy is 5.29 eV (5.8 across c and 4.1 along c). The plasmon is given for light polarised across c, where the crystal conducts best. With the other transitions, the lowest plasmon lies at 15.31 eV, where that polarisation's ε₁ rises through zero and ε₂, with the free electrons' part, is 0.66.", "The transitions between bands give a mean ε₂ of 26 at 0.5 eV, 32 at 1 eV, 23 at 2 eV, 14 at 3 eV and 6.6 at 5 eV. Up to 8 eV, it has a peak of 34 at 1.5 eV. For light polarised across c, their ε₂ is already over 1 at 0.3 eV, the lowest energy that is looked at, so no onset is given. A clear window, in which it stays under 1 just above the plasmon, is looked for only where the plasmon lies under 5 eV.", "At 633 nm (1.96 eV) the mean ε is −8.6 + 24i, so that −ε₁/ε₂ is 0.35, and a flat surface reflects 65%, as a mean over polarisations. By axis it reflects 67% across c and 60% along c, a contrast of 7 points.", "It reflects 54% at 450 nm, 61% at 550 nm and 65% at 650 nm. In daylight that is a lightness L* of 82, with a* = 1 (red is positive and green negative) and b* = 6 (yellow is positive and blue negative), for a chroma of 6.", "An opaque piece absorbs 38% of sunlight (AM1.5G), and a free film 10 nm thick, with its ε averaged over directions, would pass 22% of daylight.", "A sphere of it in water, far smaller than the wavelength, has a cross-section for absorption, in μm² for each μm³, of 15 from 400 to 700 nm and 3.9 from 700 to 1350 nm, as means over photon energy. It has no strong, clear peak between 0.5 and 5 eV, but rises to 81 by 5 eV. The sphere's plasmon needs ε₁ near −3.5 and a small ε₂.", "From 800 to 2500 nm the transitions between bands give a mean ε₂ of 30. Within that range their ε₂ is 26 at 0.5 eV, 27 at 0.75 eV, 32 at 1 eV, 32 at 1.25 eV and 34 at 1.5 eV.", "From 0.68 eV to 1.85 eV, ε₁ is negative for one polarisation and positive for another, and that is the widest of several such stretches. But to count as hyperbolic it has to be larger in size than ε₂ in both, and no such range is 0.05 eV wide. Within that stretch it comes nearest at 0.86 eV, where ε is −15 + 39i across c and 9.3 + 25i along c.", "These values are from the mean of the spectra on several k-meshes, whose plasma energies are 5.2, 5.3 and 5.4 eV."]}], "notes_on_the_results": {"notes": ["The free electrons' plasma energy is 5.49 eV (6.1 across c and 4.2 along c). The plasmon is given for light polarised across c, where the crystal conducts best. With the transitions between bands, the lowest plasmon lies at 15.34 eV, where that polarisation's ε₁ rises through zero and ε₂, with the free electrons' part, is 0.66.", "Up to 8 eV, the mean ε₂ of the transitions between bands has a local peak of 36 at 1.5 eV. For light polarised across c, the ε₂ of the transitions between bands is already over 1 at 0.3 eV, the lowest energy that is looked at, so no onset is given. A clear window, in which it stays under 1 just above the plasmon, is looked for only where the plasmon lies under 5 eV.", "At 633 nm, depending on the polarisation, it reflects 68% across c and 60% along c, a contrast of 8 points.", "The absorption of a small sphere of it in water has no strong, clear peak between 0.5 and 5 eV, but rises to 82 μm² per μm³ by 5 eV. The sphere's plasmon needs ε₁ near −3.5 and a small ε₂.", "From 0.68 eV to 1.79 eV, ε₁ is negative for one polarisation and positive for another, and that is the widest of several such stretches. But to count as hyperbolic it has to be larger in size than ε₂ in both, and no such range is 0.05 eV wide. Within that stretch it comes nearest at 0.89 eV, where ε is −15 + 40i across c and 9.4 + 25i along c."]}, "run_times": {"this_property": ["Our DFT code, r²SCAN single point with independent-particle optics (4 atoms, 864 k-points, 64 bands, k·p interpolation between the k-points): 40 s on 4 vCPUs (AMD EPYC)."]}}